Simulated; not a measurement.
{"formula": "ZrTiMoO6", "space_group": "Pc", "property": "dielectric response", "method": {"name": "r²SCAN+U (U = 1.4 eV on Ti and 2.7 eV on Mo) finite displacements for the vibrations and the Born charges, by forces and Berry phases, and HSE06 perturbation theory for the electronic permittivity, at 0 K, in its magnetic order", "program": "dft", "known_error": "In our tests of this method on magnetic insulators in which HSE06 gave a value, most of them with a U, the electronic permittivity was typically 5% from the measured one (12 crystals, whose mean errors reached 10%), and the static one typically 7% (15, many measured at room temperature, whose mean errors reached 21%), but no tested crystal had a moment on a 4d or 5d metal."}, "notes": ["Perturbation theory here doesn't take r²SCAN with spin, so the electronic permittivity is HSE06's, on the same structure.", "The indices and the reflectance, at normal incidence, hold well below the gap and above the vibrations, and the polarisability is by Clausius and Mossotti's relation. A single permittivity is a mean over directions, and the single index and the reflectance follow from the mean electronic permittivity. The principal indices are listed lowest first, and the birefringence is their spread.", "Tensors have x along a and y in the plane of a and b, and a Born tensor is that of the atom at its site's listed position, with a row for each direction of the field. An element's sites are numbered in the structure's order.", "The listed frequencies are harmonic, at Γ and transverse, with each degenerate set given once. Stability away from Γ wasn't calculated.", "The static permittivity is for a cell that keeps its shape, so it leaves out any part from a piezoelectric strain.", "The remaining notes are on the crystal's structure and ground state.", "The gap in r²SCAN+U may be too narrow, but a U on Mo or W can also open a gap in a crystal that is really a metal.", "r²SCAN+U can choose the wrong magnetic order, or give one to a crystal that really has none.", "With a U, an order of the d orbitals can distort a crystal far more than it really does."], "caution": "Some of these results are doubtful; see the notes after them.", "values": {"static_permittivity": 47.3, "electronic_permittivity": 5.84, "ionic_permittivity": 41.5, "refractive_index": 2.42, "principal_refractive_indices": [2.362, 2.39, 2.495], "birefringence": 0.133, "reflectance_below_the_gap": 0.172, "electronic_polarisability_Å3_per_formula_unit": 15.4, "static_permittivity_tensor": [[43.5, 0, -6.7], [0, 49.0, 0], [-6.7, 0, 49.5]], "electronic_permittivity_tensor": [[5.61, 0, -0.14], [0, 5.71, 0], [-0.14, 0, 6.2]], "born_charges_e": [{"site": "Zr", "mean": 6.17, "tensor": [[5.85, 0.69, -0.24], [0.71, 5.9, 0.33], [-0.22, -0.31, 6.77]]}, {"site": "Ti", "mean": 6.23, "tensor": [[5.88, 0.79, -0.2], [0.78, 6.03, 0.28], [-0.1, -0.17, 6.78]]}, {"site": "Mo", "mean": 5.43, "tensor": [[5.21, 1.23, -0.6], [1.24, 5.22, 0.49], [-0.68, 0.72, 5.84]]}, {"site": "O1", "mean": -2.88, "tensor": [[-2.84, 1.7, 0.21], [1.78, -3.02, -0.25], [0.01, -0.03, -2.76]]}, {"site": "O2", "mean": -2.93, "tensor": [[-2.59, 1.42, 0.18], [1.61, -2.88, -0.26], [0.28, -0.28, -3.32]]}, {"site": "O3", "mean": -3.02, "tensor": [[-2.97, 1.76, 0.36], [1.73, -2.98, -0.2], [0.14, 0.03, -3.12]]}, {"site": "O4", "mean": -2.95, "tensor": [[-2.84, 1.47, 0.22], [1.42, -2.76, -0.25], [0.34, -0.36, -3.27]]}, {"site": "O5", "mean": -3.02, "tensor": [[-2.79, 1.38, 0.15], [1.24, -2.59, -0.12], [0.31, -0.29, -3.67]]}, {"site": "O6", "mean": -3.04, "tensor": [[-2.92, 1.68, -0.09], [1.72, -2.94, 0.27], [-0.07, 0.24, -3.25]]}], "infrared_active_frequencies_cm-1": [85, 86, 112, 121, 130, 140, 192, 194, 205, 217, 243, 253, 261, 262, 262, 266, 282, 289, 293, 293, 315, 324, 325, 336, 336, 359, 362, 374, 381, 399, 409, 412, 425, 449, 451, 464, 465, 480, 501, 504, 511, 516, 522, 547, 590, 590, 676, 695, 714, 731, 784], "permittivity_that_each_adds": [0.99, 1.18, 0.02, 2.05, 0.22, 3.54, 2.88, 7.47, 1.62, 0.1, 6.55, 3.1, 2.05, 0.57, 0.04, 0.87, 0.46, 0.0, 0.31, 1.37, 1.78, 0.02, 0.01, 0.14, 0.42, 0.27, 0.06, 0.1, 0.24, 0.2, 0.11, 0.03, 0.01, 0.22, 0.23, 0.63, 0.54, 0.07, 0.07, 0.07, 0.45, 0.37, 0.02, 0.03, 0.02, 0.0, 0.0, 0.0, 0.0, 0.01, 0.0], "other_optical_frequencies_cm-1": [], "highest_polar_longitudinal_frequency_cm-1": 787}, "structure": {"cell": {"a": 4.721, "b": 4.727, "c": 10.459, "beta": 116.15}, "sites": [["Zr", "2a", 0, 0.2488, 0], ["Ti", "2a", 0.3245, 0.2521, 0.3345], ["Mo", "2a", 0.6658, 0.2478, 0.6679], ["O", "2a", 0.0399, 0.0386, 0.8341], ["O", "2a", 0.3046, 0.4444, 0.4929], ["O", "2a", 0.3718, 0.0534, 0.1754], ["O", "2a", 0.6278, 0.4473, 0.8291], ["O", "2a", 0.6852, 0.069, 0.4979], ["O", "2a", 0.979, 0.447, 0.1764]], "relaxed_in": "r²SCAN+U (U = 1.4 eV on Ti and 2.7 eV on Mo)", "starting_structure": "a calculated one from the Alexandria database"}, "ground_state": {"method": "r²SCAN+U", "program": "dft", "energy_above_hull_meV_per_atom": 61, "magnetic_order": "ferromagnetic", "kind_of_order_is_decided_in_this_method": false}, "notes_on_the_results": {"notes": ["Of the 41.5 that the ions add to the mean permittivity, 7.47 comes from the vibration at 194 cm⁻¹ (kinetic energy 51% O and 44% Zr), 6.55 from that at 243 cm⁻¹ (37% Zr, 36% O and 20% Mo) and 3.54 from that at 140 cm⁻¹ (39% Mo, 26% Zr, 19% Ti and 16% O). The lowest vibration that adds 0.1 or more is at 85 cm⁻¹ (74% Zr and 17% Ti), and adds 0.99. The polar vibrations' mean frequency, weighted by what each adds and taken over inverse squares, is 184 cm⁻¹.", "The lowest optical vibration's kinetic energy is 74% Zr and 17% Ti, and the highest one's 99% O.", "Where the gap without exact exchange is narrow or closed, as it is here, HSE06's electronic permittivity can be far off.", "For comparison, the crystal was relaxed again and calculated wholly in PBEsol, with a U of 4.38 eV on Mo. Its volume there is 1.0% smaller. Its gap on the k-mesh is then 1.10 eV. That gives a mean electronic permittivity of 6.87 and a static one of 51.8, with the lowest vibration at 77 cm⁻¹. That relaxation, and any run in PBEsol with phonons or Berry phases, count in this record's times, but not in its values.", "The remaining notes are on the crystal's structure and ground state.", "The crystal's relaxation began in space group P4_2nm with 18 atoms in the primitive cell, and didn't keep that symmetry.", "The gap depends on the magnetic order: on the k-points of the final runs in r²SCAN+U, an order with opposed spins at +1.4 meV per Mo has a gap about 0.4 eV wider than the given order's."]}, "run_times": {"this_property": ["r²SCAN+U finite-difference Γ-point phonons with their ground state (18 atoms, 120 k-points, spin-polarised): 20 min on 16 vCPUs (Intel Xeon).", "r²SCAN+U single point with Berry-phase polarisation, 55 runs (18 atoms, 256 k-points, spin-polarised): 28 s to 2.5 min each on 16 vCPUs, summing to 72 min.", "HSE06 single point (18 atoms, 40 k-points, spin-polarised): 4.4 min on 16 vCPUs (Intel Xeon).", "HSE06 DFPT permittivity and Born charges with their ground state (18 atoms, 40 k-points, further k-points of its own for the field's response, spin-polarised): 11 min on 32 vCPUs (Intel Xeon).", "PBEsol+U single point, 2 runs (36 atoms, 24 k-points, spin-polarised): 70 to 82 s each on 4 vCPUs (Intel Xeon).", "PBEsol+U single point (18 atoms, 180 k-points, spin-polarised): 31 s on 16 vCPUs (Intel Xeon).", "PBEsol+U search for the lowest filling of the orbitals (36 atoms, 6 k-points, spin-polarised, light settings): 8.7 min on 4 vCPUs (Intel Xeon).", "PBEsol+U relaxation, 2 runs (36 atoms, spin-polarised): 56 s (90 k-points, 2 steps) and 83 s (24 k-points, 11 steps) on 16 vCPUs (Intel Xeon).", "PBEsol+U single point with band energies, 3 runs (18 atoms, 180 k-points, spin-polarised): from 23 s (bands at 24 k-points) to 56 s (bands at 115 k-points) on 16 vCPUs (Intel Xeon), summing to 1.9 min.", "PBEsol+U DFPT Γ-point phonons, permittivity and Born charges with their ground state (18 atoms, 120 k-points, further k-points of its own for the field's response, spin-polarised): 7.8 min on 16 vCPUs (Intel Xeon).", "Together these used 35 vCPU-hours."]}}